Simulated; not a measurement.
{"formula": "La5AlSi2", "space_group": "I4/mcm", "property": "orbital make-up of the electronic states", "method": {"name": "r²SCAN, with Löwdin's projections of the states", "program": "our DFT code", "known_error": "In our tests on 61 crystals, our DFT code and VASP agreed within 0.05 eV on a centre and 1 point on a share nine times in ten, but another choice of orbitals often changes a share by 10 to 60% of itself, and typically moves a centre by 0.1 eV, or by 0.3 for an early metal's d and 0.7 for a metal's p."}, "notes": ["Our DFT code projects the states on free atoms' orbitals, made orthogonal by Löwdin's method, and our own script averages over energy, so counts and shares are approximate."], "caution": "The crystal's structure or ground state is in some doubt; see the notes after the results.", "structure": {"cell": {"a": 8.096, "c": 14.396}, "sites": [["La", "4c", 0, 0, 0], ["La", "16l", 0.1799, 0.6799, 0.1435], ["Al", "4a", 0, 0, 0.25], ["Si", "8h", 0.3893, 0.8893, 0]], "relaxed_in": "r²SCAN", "starting_structure": "a calculated one from the Alexandria database"}, "values": {"filled_shells": null, "shares_at_the_fermi_level_percent": null}, "ground_state": {"method": "r²SCAN", "program": "our DFT code", "energy_above_hull_meV_per_atom": 8, "magnetic_order": "ferromagnetic"}, "notes_on_the_results": {"notes": ["A run for this analysis departs from the ground state's: a moment differs by 0.18 μB. So one of the two isn't converged, or they are in different states. For that reason its figures, which follow, don't count as the crystal's values. Filled states per atom, of the shells that this analysis covers, with their centre, and in brackets their mean energies around the 10% and the 90% mark: La 5d, 2.2 electrons at −1.45 eV (−4.80 to −0.25); La 4f, 0.1 electrons at −1.12 eV (−3.62 to −0.22); Al 3p, 2.2 electrons at −1.13 eV (−2.21 to −0.54); Si 3p, 2.8 electrons at −2.08 eV (−3.96 to −0.83). Energies are from the Fermi level, and states are counted down to −12 eV, or −17 for La 5d, Al 3p and Si 3p. A shell may have gaps between its marks, and a little weight in a distant band can pull either one far out. The d shell of La is wide enough to take in part of its neighbours' states, so its count can be too high. The f shell of La is empty in the free atom, so what is counted in it is mixed in from other states, and depends much on the projection.", "A run for this analysis departs from the ground state's: a moment differs by 0.18 μB. So one of the two isn't converged, or they are in different states. For that reason its figures, which follow, don't count as the crystal's values. States at the Fermi level, per eV and per atom of each element: La 5d 0.897, La 4f 0.064, Al 3p 0.208 and Si 3p 0.114. So the states there are 80% La 5d, 6% La 4f, 4% Al 3p, 4% Si 3p and 7% in other orbitals. The d shell of La is wide enough to take in part of its neighbours' states, so its share can be too high. The f shell of La is empty in the free atom, so its share depends much on the projection. All the states, of both spins, per eV and atom: 0.702 at the Fermi level. Below it they average 0.689 over 0.3 eV and 0.951 over 1.5 eV, and above it 1.140 and 1.124. Within 1.5 eV of the Fermi level, and averaged over about 0.1 eV, that density is highest (1.63) at the upper end of that range. It is lowest (0.67) at −0.15 eV.", "The remaining notes are on the crystal's structure and ground state.", "DFT often gives a metal weak moments that the real one lacks, so this one's may not be real."]}, "run_times": {"this_property": ["Our DFT code, r²SCAN single point with density of states, 4 runs (16 atoms, 10×10×10 k-mesh for the density of states, spin-polarised): from 1.9 min (5×5×5 k-mesh) to 6.0 min (8×8×8 k-mesh) on 16 vCPUs, summing to 14 min."]}}